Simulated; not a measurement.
{"formula": "IrCu5Ga2", "space_group": "Pbam", "property": "electric field gradients and quadrupole couplings", "method": {"name": "r²SCAN", "program": "dft", "known_error": "These runs use's own PAW data, which differ from the ground state's."}, "notes": ["The gradients are for atoms at rest. Vzz is the tensor's principal value of largest size. A coupling is the size of eQVzz/h, for the isotope's tabulated quadrupole moment Q (Stone, IAEA, INDC(NDS)-0833, 2021). A site's number counts its element's sites in the structure's order.", "Spin–orbit coupling is left out, which can move the gradients at and beside Ir. In our tests it moved some heavy elements' by next to nothing, and Bi's in Bi₂Se₃ by over half."], "caution": "Some of these results are doubtful; see the notes after them.", "structure": {"cell": {"a": 5.2, "b": 10.369, "c": 3.717}, "sites": [["Ir", "2a", 0, 0, 0], ["Cu", "2c", 0, 0.5, 0], ["Cu", "4g", 0.0125, 0.2566, 0], ["Cu", "4h", 0.2382, 0.6332, 0.5], ["Ga", "4h", 0.237, 0.8794, 0.5]], "relaxed_in": "r²SCAN", "starting_structure": "a calculated one from the Alexandria database"}, "values": {"sites": {"Ir": {"Vzz_1e21_V_per_m2": -13.0, "asymmetry": 0.97, "Vzz_axis": "at 87° to its shortest bond (to Ga)", "isotope": "191Ir", "quadrupole_coupling_size_MHz": 256, "highest_NQR_line_MHz": 147}, "Cu1": {"Vzz_1e21_V_per_m2": -5.2, "asymmetry": 0.45, "isotope": "63Cu", "quadrupole_coupling_size_MHz": 27.7, "highest_NQR_line_MHz": 14.3}, "Cu2": {"Vzz_1e21_V_per_m2": -3.39, "asymmetry": 0.19, "isotope": "63Cu", "quadrupole_coupling_size_MHz": 18.0, "highest_NQR_line_MHz": 9.07}, "Cu3": {"Vzz_1e21_V_per_m2": -4.29, "asymmetry": 0.67, "isotope": "63Cu", "quadrupole_coupling_size_MHz": 22.8, "highest_NQR_line_MHz": 12.2}, "Ga": {"Vzz_1e21_V_per_m2": 5.16, "asymmetry": 0.01, "isotope": "69Ga", "quadrupole_coupling_size_MHz": 21.3, "highest_NQR_line_MHz": 10.7}}}, "ground_state": {"method": "r²SCAN", "program": "dft", "energy_above_hull_meV_per_atom": 43, "magnetic_order": "none"}, "notes_on_the_results": {"notes": ["By Löwdin's projections in the DFT code, Ir's d orbitals hold 8.28 electrons, and dxy + dx²−y² − (dxz + dyz)/2 − dz² is −0.11, with z along the axis of Vzz. These counts move charge from anions to cations, so they compare only between sites with like neighbours, and to about 0.03 electron. A positive imbalance makes Vzz more positive, but uneven p orbitals, which aren't counted, often outweigh it.", "The gradient at Ir is less sure than the known error says.", "At Cu1, Cu2, Cu3 and Ga, a coarser mesh of k-points may change the gradient by up to a quarter, or by 0.04 × 10²¹ V/m² where it is small.", "Where the asymmetry is near 1, Vzz's sign and axis say little."]}, "run_times": {"this_property": ["r²SCAN single point with electric field gradients (16 atoms, 936 k-points): 3.0 min on 4 vCPUs (Intel Xeon).", "r²SCAN single point with electric field gradients on a coarser k-mesh as a check (16 atoms, 440 k-points): 78 s on 4 vCPUs (Intel Xeon).", "r²SCAN single point (16 atoms, 440 k-points): 49 s on 16 vCPUs (Intel Xeon).", "Together these used 30 vCPU-minutes."]}}